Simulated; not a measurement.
{"material": "amorphous Si₇₉Al₂₁ oxynitride with 51% N", "nominal_atomic_percent": {"Al": 8.37, "N": 30.68, "O": 29.48, "Si": 31.47}, "how_its_cells_were_made": "The learned potential PET-MAD-S 1.6 cooled 6 melts of about 98 atoms (starting temperature 3900 to 4300 K) at 85 to 95 K/ps, with its pressure corrected to DFT's, to 45% of their starting temperature, and then to 300 K in a few ps. VASP, in r²SCAN+rVV10 without spin, then relaxed each glass's atoms and volume at 0 K. Springs kept the hot anions from pairing. So fast a quench leaves more disorder than a real glass has, and the composition may really crystallise or unmix.", "cell": "Number 5 of 6. One cell's values scatter about the glass's.", "atoms_in_the_cell": {"Al": 8, "N": 30, "O": 29, "Si": 31}, "structure": {"method": "A learned potential's quench, last relaxed in r²SCAN+rVV10 by our DFT code.", "cubic_cell_side_angstrom": 10.422, "positions_angstrom": {"Al": [[1.8, 1.52, 3.26], [8.69, 9.85, 10.09], [6.91, 0.74, 8.1], [1.2, 3.9, 0.57], [6.4, 2.47, 5.62], [2.0, 7.47, 2.74], [9.05, 2.71, 0.65], [5.06, 7.86, 3.46]], "N": [[4.23, 4.22, 3.34], [3.07, 3.85, 0.85], [9.9, 2.39, 4.47], [5.05, 4.75, 7.14], [2.59, 7.37, 1.03], [5.54, 7.28, 1.59], [0.64, 5.57, 10.28], [1.73, 10.19, 9.86], [5.52, 2.48, 1.61], [6.43, 10.22, 2.13], [4.89, 2.04, 6.7], [2.6, 4.07, 8.32], [8.17, 6.05, 5.78], [9.18, 0.83, 6.13], [6.38, 0.76, 9.91], [8.48, 8.49, 6.51], [7.05, 1.51, 4.22], [4.51, 9.07, 10.3], [7.17, 2.54, 7.56], [10.32, 3.44, 1.7], [5.11, 3.37, 9.44], [1.73, 7.67, 8.71], [6.14, 10.01, 6.87], [1.4, 0.05, 4.3], [6.62, 4.29, 5.12], [9.96, 3.39, 7.39], [9.01, 10.15, 3.52], [1.05, 2.45, 9.8], [0.85, 0.69, 1.92], [8.78, 3.98, 9.75]], "O": [[1.35, 1.93, 6.88], [8.39, 10.29, 8.43], [0.37, 6.89, 6.37], [0.53, 8.35, 2.82], [9.54, 4.91, 3.84], [7.99, 7.95, 2.46], [3.85, 1.2, 10.35], [6.51, 8.73, 4.42], [0.29, 9.55, 7.66], [8.03, 2.09, 1.88], [3.4, 1.75, 2.81], [8.23, 6.33, 0.41], [3.68, 10.35, 7.98], [3.35, 8.51, 3.59], [9.28, 6.49, 8.4], [2.74, 4.22, 5.63], [7.39, 4.96, 7.86], [9.97, 8.71, 10.09], [7.05, 5.41, 3.04], [3.97, 10.36, 5.28], [7.27, 8.74, 0.12], [5.02, 6.43, 4.39], [2.25, 8.62, 6.06], [3.01, 6.4, 6.85], [6.08, 7.2, 6.71], [9.5, 0.95, 0.05], [2.06, 5.99, 3.63], [3.72, 6.04, 9.78], [1.59, 3.43, 3.62]], "Si": [[0.79, 9.02, 9.12], [10.33, 3.6, 3.32], [6.56, 5.59, 6.59], [8.4, 3.69, 8.13], [10.28, 2.18, 6.19], [7.25, 7.32, 1.18], [5.99, 9.8, 0.46], [3.66, 4.27, 9.73], [0.31, 9.92, 3.05], [6.77, 8.58, 6.21], [1.18, 2.97, 8.19], [5.51, 3.23, 7.79], [4.2, 7.47, 0.51], [1.79, 7.4, 6.99], [9.22, 6.92, 6.79], [1.93, 6.63, 10.06], [7.56, 9.34, 3.17], [0.79, 0.99, 0.25], [8.72, 1.12, 4.47], [5.62, 5.04, 3.85], [4.6, 0.37, 6.71], [9.36, 5.62, 9.82], [5.29, 1.99, 10.42], [2.67, 9.53, 4.82], [3.38, 4.86, 6.96], [6.68, 1.54, 2.5], [2.7, 4.61, 4.07], [9.25, 9.88, 7.08], [3.99, 3.06, 2.1], [8.05, 5.17, 4.38], [3.4, 10.27, 9.58]]}}, "density": {"method": "The volume that VASP's r²SCAN+rVV10 gave after the learned potential's quench.", "known_error": "It was 4% from the measured density (root mean square) in 45 oxide glasses and dense films.", "g_per_cm3": 2.89}, "thermal_conductivity": {"method": "Calculated by the harmonic theory of Allen and Feldman, in r²SCAN+rVV10 without spin, by our plane-wave PAW DFT code. That relaxed the cell's atoms again at its volume, to 0.003 eV/Å, and found its force constants by perturbation theory, at 500 eV and Γ. They were interpolated to 4×4×4 wavevectors, with the long-ranged forces of the Born charges. A mode's diffusivity sums its couplings to the others by the heat flux, and we gave that sum's delta function a Gaussian's standard deviation of 1.7 meV, which is four spacings of the lower half of the modes. The modes have Bose–Einstein statistics, and the structure is frozen at every temperature. Anharmonicity, the long free paths of sound waves, any electrons' heat and a film's interfaces are left out.", "known_error": "It usually reads low, and it failed its check on films. For about 55 bulk oxide glasses at room temperature, it gave a median 0.8 of the measured value, and 0.65 to 1.1 for eight in ten. About a quarter of those were measured as diffusivities, which we multiplied by our own heat capacities. For 19 oxide and nitride films the median was 0.8 too, but that range was 0.5 to 1.6, and it predicted the changes between one laboratory's films no better than assuming none. In–Zn and In–Ga–Zn oxides read 0.45 to 0.75, and no oxide of Hf or Zr could be checked. Other temperatures are nearly unchecked, and the cold values can be much lower still, as Si₃N₄'s was at 100 K.", "cautions": ["Some of these results are doubtful; see the notes after them."], "at_300_k_w_per_m_k": 1.31, "along_x_y_and_z_at_300_k_w_per_m_k": [1.38, 1.24, 1.3], "by_temperature_w_per_m_k": {"100 K": 0.506, "150 K": 0.797, "200 K": 1.02, "250 K": 1.18, "300 K": 1.31, "400 K": 1.47, "500 K": 1.57, "600 K": 1.63}, "notes_on_the_results": {"cautions": ["In this cell, halving or doubling the Gaussian changes the value at 100 K by 14%."]}}, "dielectric_response": {"method": "Perturbation theory in r²SCAN+rVV10 by our DFT code, on a shifted 2×2×2 mesh, with the ions' part from the harmonic modes at Γ. One soft mode can dominate that part in a cell.", "known_error": "These weren't themselves checked against measurements. In 356 oxide cells both constants were a median 2% above those of a method in VASP, whose static constant erred by about 25% against measured oxides. That one was 1.6 to 1.8 times too high for five of nine films with much La or Zr, and only 0.4 to 0.6 of the four highest measured constants, those of Nb₂O₅, SrTa₂O₆, LaLuO₃ and a bismuth borate.", "electronic_dielectric_constant": 3.28, "static_dielectric_constant": 7.06, "mean_born_charges_e": {"Al": 2.76, "N": -2.27, "O": -1.9, "Si": 3.26}}, "run_times": ["r²SCAN+rVV10 relaxation, perturbation theory with a field and Allen–Feldman sums in our DFT code (98 atoms): 370 s on 16 vCPUs (AMD EPYC)."]}